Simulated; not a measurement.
{"formula": "La2Co", "space_group": "Pnma", "property": "orbital make-up of the electronic states", "method": {"name": "r²SCAN, with Löwdin's projections of the states", "program": "our DFT code", "known_error": "In our tests on 61 crystals, our DFT code and VASP agreed within 0.05 eV on a centre and 1 point on a share nine times in ten, but another choice of orbitals often changes a share by 10 to 60% of itself, and typically moves a centre by 0.1 eV, or by 0.3 for an early metal's d and 0.7 for a metal's p."}, "notes": ["Our DFT code projects the states on free atoms' orbitals, made orthogonal by Löwdin's method, and our own script averages over energy, so counts and shares are approximate.", "A shell's centre is the mean energy of the middle 80% of its filled states, over all its element's atoms, and its marks are the means around their 10% and 90% points. Its count includes its share of the bonds, so a formally empty shell has one too.", "Energies are from the Fermi level, and states are counted down to −12 eV, or −17 for La 5d. A shell may have gaps between its marks, so its centre is a mean and needn't be a level. Weight in a distant band can pull a mark far out, and the centre too.", "Densities of states are of both spins, and are converged to about 5%, except beside narrow peaks and in dips. Those at the Fermi level are averaged over about 0.1 eV, so beside a steep edge they take in its tail.", "The rest of the states lies in shells that aren't named, such as most elements' outer s, or in no orbital, as between the atoms. Most metals' empty p shells aren't projected on, so their neighbours' counts and shares take in part of that weight.", "The d shell of La is wide enough to take in part of the neighbours' states, so its weight in the filled states and at the Fermi level can be too high.", "The f shell of La is empty in the free atom, so its count is mixed in from other states, and its weight in the filled states and at the Fermi level depends much on the projection.", "The remaining notes are on the crystal's structure and ground state.", "r²SCAN puts the magnetic metals Cr, Fe and Co too low in energy beside many of their compounds, so one that has been made can seem unstable, most of all where that element is among its competing phases."], "caution": "The crystal's structure or ground state is in some doubt; see the notes after the results.", "values": {"filled_shells": {"La 5d": {"electrons_per_atom": 2.4, "centre_eV": -1.59, "lower_mark_eV": -2.6, "upper_mark_eV": -0.3}, "La 4f": {"electrons_per_atom": 0.2, "centre_eV": -1.42, "lower_mark_eV": -2.2, "upper_mark_eV": -0.3}, "Co 3d": {"electrons_per_atom": 7.9, "centre_eV": -1.63, "lower_mark_eV": -2.3, "upper_mark_eV": -0.9}}, "states_at_the_fermi_level_per_eV_per_atom": 0.84, "mean_states_per_eV_per_atom_in_ranges_from_the_fermi_level": {"−1.5 to 0 eV": 1.4, "−0.3 to 0 eV": 0.84, "0 to 0.3 eV": 0.71, "0 to 1.5 eV": 0.96}, "shares_at_the_fermi_level_percent": {"La 5d": 59, "Co 3d": 18, "La 4f": 6, "the rest": 18}, "states_at_the_fermi_level_per_eV_per_atom_of_its_element": {"La 5d": 0.74, "La 4f": 0.073, "Co 3d": 0.44}}, "structure": {"cell": {"a": 7.034, "b": 5.44, "c": 8.309}, "sites": [["La", "4c", 0.0268, 0.25, 0.1563], ["La", "4c", 0.119, 0.25, 0.6114], ["Co", "4c", 0.2489, 0.25, 0.9539]], "relaxed_in": "r²SCAN", "starting_structure": "a calculated one from the Open Quantum Materials Database"}, "ground_state": {"method": "r²SCAN", "program": "our DFT code", "energy_above_hull_meV_per_atom": 30, "magnetic_order": "none"}, "notes_on_the_results": {"notes": ["Within 1.5 eV of the Fermi level the density of states, per eV and atom and averaged over about 0.1 eV, is highest (2.85) at −1.20 eV. It stays above half of that from −2.38 to −0.98 eV, which reaches beyond those 1.5 eV. Within 1.5 eV of the Fermi level it is lowest (0.67) at +0.20 eV.", "The remaining notes are on the crystal's structure and ground state.", "Learned potentials relaxed some other structures of this formula and put them higher, and DFT didn't calculate them, so one may still be lower."]}, "run_times": {"this_property": ["Our DFT code, r²SCAN single point with density of states (12 atoms, 175 k-points, 960-point k-mesh for the density of states): 45 s on 16 vCPUs (AMD EPYC)."]}}